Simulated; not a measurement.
{"title": "an adsorbed MoCl₃ taking Cl from the terrace, and leaving as MoCl₄, on Mo(110) with 1 Cl on the cell's terrace", "sort": "a metal adatom's uptake of a ligand, and its desorption", "process": "chemical etching, by neutral molecules or atoms in a vacuum, with no ions, light or solvent", "equation": "*MoCl₃ + *Cl → MoCl₄(g)", "notation": "A star marks an atom or group that is bound to the metal, and (g) one molecule in the gas. The adatom is written with every ligand that touches it, whether or not that also touches the terrace.", "surface": "Mo(110), with one Mo adatom as *MoCl₃, and 1 further Cl on the terrace in each cell (0.9 per nm²). A learned potential relaxed 240 arrangements, and DFT 3 of the lowest that have just those ligands on the adatom, a further Cl near it and a whole terrace. The lowest that kept those ligands and the terrace in DFT is used, and another form may be lower.", "series": [{"series": "A metal's adatom takes a ligand from the terrace and desorbs (the element that it takes: Cl; the atoms of that element that it already has: 3; its other ligands, which are O atoms: 0; the atoms of that element on the cell's terrace: 1)", "what_changes": "the metal and its face", "here": "Mo on Mo(110)"}, {"series": "A metal's adatom takes a ligand from the terrace and desorbs (the metal and its face: Mo on Mo(110); the atoms of that element that it already has: 3; its other ligands, which are O atoms: 0; the atoms of that element on the cell's terrace: 1)", "what_changes": "the element that it takes", "here": "Cl"}, {"series": "A metal's adatom takes a ligand from the terrace and desorbs (the metal and its face: Mo on Mo(110); the element that it takes: Cl; its other ligands, which are O atoms: 0; the atoms of that element on the cell's terrace: 1)", "what_changes": "the atoms of that element that it already has", "here": 3}, {"series": "A metal's adatom takes a ligand from the terrace and desorbs (the metal and its face: Mo on Mo(110); the element that it takes: Cl; the atoms of that element that it already has: 3; the atoms of that element on the cell's terrace: 1)", "what_changes": "its other ligands, which are O atoms", "here": 0}, {"series": "A metal's adatom takes a ligand from the terrace and desorbs (the metal and its face: Mo on Mo(110); the element that it takes: Cl; the atoms of that element that it already has: 3; its other ligands, which are O atoms: 0)", "what_changes": "the atoms of that element on the cell's terrace", "here": 1}], "method": {"slab": "The slab was cut from the bulk crystal, with 4 atomic layers. The lowest 2 are held at the bulk's places. For this record DFT relaxed all but the 32 held atoms of the slab's 69 (Mo₆₅Cl₄), in a periodic cell of 10.89 by 10.89 Å at 109° (1.12 nm²) that is 22.5 Å high.", "dft": "Plane-wave PAW DFT, with a cutoff of 510 eV (around which the plane waves fade out), a 3×3 mesh of k-points centred on Γ, Gaussian smearing of 0.2 eV and a dipole correction. Each gas is one molecule in a box, at the same cutoff. Structures were converged on r²SCAN+rVV10's own forces, to 0.03 eV/Å unless a doubt says otherwise, by our optimiser, in which a learned potential only chooses the next point. Each energy is then a single point with a search for lower electronic states, magnetic ones included. The values in rev-vdW-DF2 and RPBE are such single points on r²SCAN+rVV10's structures, and not those methods' own minima or saddles. RPBE has no dispersion term, so can put a state that dispersion binds, as it does a large adsorbed molecule, far too high.", "search": "Paths were searched with the potential PET-MAD (PET-MAD-S 1.6, learned from r²SCAN without spin), with D3(BJ) added. From 2 choices of reacting atoms it relaxed 240 poses with the bonds half made, tried to climb from 7 of them to saddles, and drove the bonds from 78 other starts, and found 0 paths. The choices were of these sorts: with Cl pulled along the terrace; with Cl pulled off the terrace. One of the lowest paths was then tried in DFT. A path, or another reaction altogether, may exist. Beside those counts, a second search from 22 new starts, with another learned potential, offered DFT one further path.", "zero_point_terms": "They are harmonic, from the vibrations of 8 atoms at and around the reacting bonds, with all the others held.", "warnings": "The optimiser's points go through the program's interface for dynamics, which can warn of a trajectory's energy whenever the search jumps to an unrelated structure. A real change of electronic state at a given structure shows against its single point, and is then listed as a doubt."}, "known_errors": ["This sort of step hasn't been checked against measurements. In a related check of 14 measured bonds of H, O, Cl and I atoms to metals, r²SCAN+rVV10 overbound by a mean 12% (28% in the four with a halogen), where RPBE erred by 5%.", "In 25 such steps whose site and path were searched again, from other seeds and harder, the barrier moved by a mean 0.09 eV (16%). It fell by 0.1 to 0.2 eV in four, and rose by 0.1 to 0.5 eV in six. ", "Energies are electronic ones, extrapolated to no smearing, with no zero-point, thermal or entropy terms and no spin–orbit coupling. They hold for this slab and coverage, and the slab's size wasn't varied for this case.", "The adatom stands for one that a step edge, an ion or earlier etching has supplied, and the cost of making it isn't included. Real metals often etch through a thicker reacted layer, or as dimers and trimers, which weren't calculated."], "doubts": ["The leaving molecule has an open shell, for which semilocal DFT without spin–orbit coupling is less sure. That bears only on the energies to the gas.", "Some of these results are doubtful; see the notes after them."], "reacting_bonds": {"mechanism_searched": "The adatom binds one more Cl, which may also stay bound to the terrace. The path ends at the adsorbed MoCl₄, if that has a minimum, and the desorption is then given only as an energy.", "bonds_to_form": ["Mo65–Cl69"], "bonds_free_to_break_or_stay": ["Mo58–Cl69", "Mo59–Cl69", "Mo63–Cl69"]}, "outcome": "No path for this step was found, so the barrier is unknown. The search ended thus: “It reacted in another way first.” The product is the lowest that a separate search with the potential found, relaxed by DFT.", "values": [{"quantity": "barrier", "definition": "No path was found.", "eV": null}, {"quantity": "reaction energy", "definition": "The energy of the products apart less that of the surface before the step. It's negative where the step releases energy.", "eV": {"r²SCAN+rVV10": 6.13, "rev-vdW-DF2": 5.91, "RPBE": 3.62}, "agreement": "The slab's 2 methods with dispersion agree on the sign, and span 0.22 eV, or 4% of r²SCAN+rVV10's value. RPBE, without dispersion, has the same sign as r²SCAN+rVV10.", "zero_point_term_to_add_eV": {"r²SCAN+rVV10": -0.02}}, {"quantity": "reaction energy to the lowest adsorbed product found", "definition": "The energy of the lowest adsorbed product of a separate search, to which no path was calculated, less that of the surface before the step. In it the adatom is on 2 terrace atoms, and has Cl at 2.43 Å (on 1 terrace atom), Cl at 2.43 Å (on 1 terrace atom), Cl at 2.62 Å (on 3 terrace atoms) and Cl at 2.62 Å (on 3 terrace atoms).", "eV": {"r²SCAN+rVV10": 0.22, "rev-vdW-DF2": 0.18, "RPBE": 0.06}, "agreement": "The slab's 2 methods with dispersion agree on the sign, and span 0.04 eV, or 18% of r²SCAN+rVV10's value. RPBE, without dispersion, has the same sign as r²SCAN+rVV10."}, {"quantity": "desorption energy from the lowest adsorbed product found", "definition": "The energy of the products apart less that of this adsorbed product. No barrier to it was searched for.", "eV": {"r²SCAN+rVV10": 5.91, "rev-vdW-DF2": 5.73, "RPBE": 3.57}, "agreement": "The slab's 2 methods with dispersion agree on the sign, and span 0.18 eV, or 3% of r²SCAN+rVV10's value. RPBE, without dispersion, has the same sign as r²SCAN+rVV10."}], "states": {"about": "All of these are r²SCAN+rVV10's, unless a key names another method. An atom's number is its place in the cell, and a bonded neighbour is any atom within about 1.3 times the sum of the covalent radii, which at a saddle can be a mere contact. Energies count from the surface before the step, with any arriving gas far away. Atoms' moments are Hirshfeld's. Where a molecule has no bound empty level, its LUMO is a state of its box. A d band's centre is taken from 10 eV below the Fermi level to 5 eV above. The dipole is the whole cell's, and is positive where its positive end is on top.", "in_order": [{"state": "the surface before the step", "is": "a minimum", "energy_eV": 0.0, "lengths_Å": {"Mo65–Cl69": 4.65, "Mo58–Cl69": 2.62, "Mo59–Cl69": 2.5, "Mo63–Cl69": 2.53}, "bonded_neighbours_Å": {"Mo58": "Cl69 2.62, Cl67 2.75, 10 Mo at 2.70 to 3.21", "Mo59": "Cl69 2.50, 10 Mo at 2.59 to 3.13", "Mo63": "Cl69 2.53, 10 Mo at 2.66 to 3.15", "Mo65": "Mo54 2.43, Mo53 2.49, Mo49 2.60, Mo50 3.45, Cl66 2.47, Cl67 2.57, Cl68 2.71", "Cl69": "Mo59 2.50, Mo63 2.53, Mo58 2.62"}, "bader_charges_e": {"Mo58": 0.23, "Mo59": 0.18, "Mo63": 0.12, "Mo65": 0.5, "Cl69": -0.64}, "work_function_eV": 4.28, "d_band_centres_from_the_fermi_level_eV": {"Mo58": -0.54, "Mo59": -0.44, "Mo63": -0.42, "Mo65": -0.46}, "dipole_e_Å": 0.33}, {"state": "the surface after the step", "is": "a minimum", "bonded_neighbours_Å": {"Mo58": "10 Mo at 2.65 to 3.15", "Mo59": "10 Mo at 2.65 to 3.14", "Mo63": "10 Mo at 2.65 to 3.15"}, "bader_charges_e": {"Mo58": -0.07, "Mo59": -0.07, "Mo63": -0.07}, "work_function_eV": 4.74, "dipole_e_Å": 0.08}, {"state": "the leaving gas", "is": "a molecule of MoCl₄", "lengths_Å": {"Mo65–Cl69": 2.23}, "bonded_neighbours_Å": {"Mo65": "Cl66 2.23, Cl69 2.23, Cl68 2.23, Cl67 2.23", "Cl69": "Mo65 2.23"}, "bader_charges_e": {"Mo65": 1.85, "Cl69": -0.46}, "moments_muB": {"molecule": 2.0, "Mo65": 1.52, "Cl66": 0.12, "Cl67": 0.12, "Cl68": 0.12}, "homo_lumo_gap_eV": {"r²SCAN+rVV10": 1.95}}]}, "structures": {"about": "Positions in Å of the reacting groups and the atoms that hold them, with the vacuum along +z. The minima and saddles are r²SCAN+rVV10's. The slab is periodic in its plane, so two bonded atoms may be printed a cell apart.", "the surface before the step": "Mo49 3.71 5.08 12.70; Mo50 2.64 7.68 12.61; Mo53 6.34 5.09 12.65; Mo54 5.45 7.77 12.60; Mo55 4.51 10.27 12.70; Mo57 9.10 5.11 12.64; Mo58 8.22 7.69 12.66; Mo59 7.21 10.36 12.56; Mo63 10.02 10.23 12.63; Mo65 5.16 6.28 14.50; Cl66 2.71 6.20 14.80; Cl67 7.70 5.97 14.74; Cl68 5.03 8.96 14.88; Cl69 8.50 9.51 14.52", "the surface after the step": "Mo49 -7.26 5.13 12.59; Mo50 -8.17 7.70 12.59; Mo53 -4.54 5.13 12.59; Mo54 -5.44 7.70 12.59; Mo55 -6.35 10.27 12.59; Mo57 -1.82 5.14 12.59; Mo58 -2.72 7.70 12.59; Mo59 -3.63 10.27 12.59; Mo63 -0.91 10.27 12.59"}, "notes_on_the_results": {"doubts": ["Another form of this site rearranged as DFT relaxed it, and ended 0.70 eV below the one that is used."]}, "run_times": ["search for an adatom's site with the learned potential PET-MAD and D3(BJ), 2 runs (69 atoms): 472 to 842 s each on 16 vCPUs (AMD EPYC).", "r²SCAN+rVV10 relaxation, with the learned potential PET-MAD choosing the steps, 8 runs (64 to 69 atoms): 138 to 1,049 s each on 16 vCPUs (AMD EPYC, Intel Xeon).", "r²SCAN+rVV10 single point, with a search for lower electronic states, 8 runs (64 to 69 atoms): 615 to 1,047 s each on 16 vCPUs (AMD EPYC, Intel Xeon).", "r²SCAN+rVV10 relaxations of a molecule in the DFT code, from several shapes and spins (5 atoms): 470 s on 8 vCPUs (AMD EPYC).", "search for the step's paths with the learned potential PET-MAD and D3(BJ), 2 runs (69 atoms): 2,891 to 6,995 s each on 16 vCPUs (AMD EPYC).", "starts for a second search with the learned potential PET-MAD and D3(BJ), 2 runs (69 atoms): 220 to 379 s each on 8 vCPUs (AMD EPYC).", "searches for saddles and their ends with a learned potential, and not DFT, 2 runs (69 atoms): 15 to 55 s each on one shared H100.", "single points on a second search's paths with the learned potential PET-MAD and D3(BJ), 2 runs (69 atoms): 33 to 36 s each on 4 vCPUs (AMD EPYC).", "r²SCAN+rVV10 search for saddles and their ends in the DFT code, with the learned potential PET-MAD choosing the steps, 2 runs (69 atoms): 1,305 to 1,422 s each on 16 vCPUs (AMD EPYC, Intel Xeon).", "search for the lowest product with the learned potential PET-MAD and D3(BJ) (69 atoms): 129 s on 16 vCPUs (AMD EPYC).", "r²SCAN+rVV10 relaxation of a molecule in the DFT code, with the learned potential PET-MAD choosing the steps, 2 runs (5 atoms): 46 to 63 s each on 8 vCPUs (AMD EPYC).", "r²SCAN+rVV10 single point of a molecule in the DFT code, with a search for lower electronic states, 2 runs (5 atoms): 38 to 42 s each on 8 vCPUs (AMD EPYC).", "rev-vdW-DF2 single point of a molecule in the DFT code, with a search for lower electronic states (5 atoms): 36 s on 8 vCPUs (AMD EPYC).", "RPBE single point of a molecule in the DFT code, with a search for lower electronic states (5 atoms): 20 s on 8 vCPUs (AMD EPYC).", "rev-vdW-DF2 single point, with a search for lower electronic states, 3 runs (64 to 69 atoms): 275 to 486 s each on 16 vCPUs (AMD EPYC).", "RPBE single point, with a search for lower electronic states, 3 runs (64 to 69 atoms): 354 to 671 s each on 16 vCPUs (AMD EPYC, Intel Xeon).", "r²SCAN+rVV10 force constants by finite differences in the DFT code, 2 runs (64 to 69 atoms): 517 to 1,566 s each on 16 vCPUs (AMD EPYC).", "r²SCAN+rVV10 force constants by finite differences in the DFT code (5 atoms): 189 s on 8 vCPUs (AMD EPYC)."]}